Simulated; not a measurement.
{"step": "MoO2Cl2* + H* → MoO2Cl* + HCl*", "face": "β-Mo₂N(001)", "about": "Part of a network of reactions for the thermal atomic layer deposition of Mo2N on itself. The slab was cut from the crystal at rev-vdW-DF2's lattice (a = 4.244, c = 7.987 Å), and is 10.3 Å thick, with its lowest 67% of atoms held and Mo and N outermost. In rev-vdW-DF2 it had the lowest surface energy of 12 endings with the film's own formula, of 8 low-index faces that aren't polar, each in its smallest cell. In rev-vdW-DF2's tests of this slab with Cl, CO and an adatom, a finer k-mesh than the energies' moved an energy of adsorption by up to 0.03 eV (1.3%), a wider cell (where the site was the same) by 0.01 eV (0.4%), and more held layers by 0.01 eV (0.6%), where the percentages are of those energies' mean size. In rev-vdW-DF2 3.5% of the bulk crystal's phonon modes are imaginary, down to 125i cm⁻¹, so it may distort, though this slab didn't. By that functional's static energies this ending would take up more N wherever the film is stable, so a lone fragment here binds to a face that would probably be partly covered. Vibrations are taken on a rigid slab, so by the reduced mass the stretch of a bond to one of its N, other than H's, can be a quarter or more too low. The film is taken to be this form of the crystal, though it may grow in another, or be amorphous.", "method": "Plane-wave PAW DFT in our DFT code. rev-vdW-DF2 made the structures and vibrations, from starts that learned potentials proposed, and r²SCAN+rVV10, optB88-vdW and RPBE are single points on those structures. optB88-vdW is close kin to rev-vdW-DF2, so their agreement shows little, and RPBE has no dispersion, so it binds large fragments too weakly. A star marks what is adsorbed. Each fragment is alone in its cell on a clean face, where a film that grows is crowded and rough. Energies are electronic, with no zero-point energy unless they say so. The slab is Mo72N36, with its lowest 72 atoms held, in a cell of 1.08 nm² by 25 Å, with a dipole correction. Its k-mesh is 2×2 shifted for structures and 3×3 shifted for energies, which are extrapolated from a Gaussian smearing of 0.2 eV. Each energy had a search for lower electronic states. rev-vdW-DF2's also tested for a magnet, and the other methods have spin only where it found one. Wavenumbers are with the slab held still, so by the reduced mass the stretch of a bond to one of its atoms is too low, by up to about half where that atom is much the lighter. Reactants and products are each at their lowest found, and apart, from runs that aren't among those timed here. For a metal complex that any cycle doses, a whole silane, H2, O2, O3 and N2O, that is only among the forms in which it lands from the gas. Atoms count as bonded within 1.22 times the sum of their covalent radii plus 0.1 Å, and hollows of different stacking aren't told apart.", "search": "The learned potential PET-MAD began 36 scans and 80 guesses with the bonds half made, and refined the lowest. Another learned potential climbed from 32 copies of the lowest tops. DFT tried 1 of the lowest paths, and a lower one may exist. Moves between sites and conformers are taken to be faster than the step. One calculator jumped between all these structures, which is the likely cause of any warning on its trajectory's energy.", "known_errors": ["Against 15 barriers of small molecules on Ru, Rh, Ir and NiAl, derived from measurements (three are those of functionals that match molecular beams, one of them RPBE), the mean absolute error was 0.41 eV (46% of the mean size) in rev-vdW-DF2, 0.50 (55%) in r²SCAN+rVV10, 0.35 (39%) in optB88-vdW and 0.16 (18%) in RPBE. On average rev-vdW-DF2 put the 7 from the gas 0.56 eV (77%) too low, the 5 splittings on the surface 0.29 eV (31%) too low and the 3 recombinations 0.28 eV (22%) too high. In rev-vdW-DF2, 29 differences between them of over 0.2 eV (0.87 on average) were 58% off, and 86% had the right sign. So rev-vdW-DF2 missed our pass mark (0.2 eV and 25%, with differences under 50% off and 85% right in sign). RPBE met it. Trends between faces are barely tested. No measured case had a halogen, a precursor or a large ligand, or was on Mo or a silicide.", "In all 26 whole reactions that were checked against tabulated enthalpies (of metal halides, carbonyls and RuO₄), all four methods put the way from the gaseous precursor to the film too far uphill, by a mean 1.6 to 1.9 eV a molecule (47% to 57% of the mean size). Their spread doesn't show this error, and how it's shared among the steps is unknown.", "A random 162 steps were searched again on PET-MAD alone, about three times as hard and from another seed. In rev-vdW-DF2 its top was over 0.1 eV lower (about 14% of a typical barrier) in 24, and that much higher in 11. Only 10 of the lower ones were converged saddles that lead to the products, and those were at most 0.5 eV lower.", "As a test of the program alone, VASP made r²SCAN+rVV10 single points on the same structures for 1099 steps of smaller fragments without spin. Its barriers differed from our DFT code's by a mean 0.004 eV (0.6% of their mean size), and by at most 0.03."], "outcome": "On the lowest proposed path DFT couldn't converge this step's saddle, so the barrier is only an estimate, which may be too high or too low. The top is no stationary point: DFT relaxed it with its reacting coordinates held where PET-MAD's path was highest, and with springs on any other bond within the adsorbate that was about to part. ", "reaction_energy_eV": {"rev-vdW-DF2": 2.33, "r²SCAN+rVV10": 2.49, "optB88-vdW": 2.29, "RPBE": 2.1, "range": "0.39 eV, 17% of their mean size (0.20 eV without RPBE)", "signs": "agree"}, "in_rev-vdW-DF2": {"apart": {"MoO2Cl2*": "Mo to 4 Mo; Cl to 1 Mo (×2); O to 1 Mo (×2)", "H*": "H to 4 Mo", "MoO2Cl*": "Mo to 4 Mo; Cl to 1 Mo; O to 1 Mo (×2)", "HCl*": "Cl to 1 Mo"}, "at_the_top": {"bonds_to_the_slab_Å": {"Mo1–Mo(s)": [2.68, 2.79, 2.96, 2.96], "Cl2–Mo(s)": [2.54], "Cl3–Mo(s)": [2.69], "O4–Mo(s)": [2.0], "O5–Mo(s)": [2.05]}, "own_bonds_Å": {"Mo1–Cl2": 2.41, "Mo1–O4": 1.83, "Mo1–O5": 1.83, "Cl3–H6": 1.28}, "bader_charge_e": -1.17, "bader_charges_e": {"Mo1": 1.32, "Cl2": -0.58, "Cl3": -0.33, "O4": -0.93, "O5": -0.98, "H6": 0.33}, "work_function_eV": {"clean": 4.15, "with_it": 4.27}, "d_band_centre_of_the_bonded_atoms_when_clean_eV": -0.29, "largest_move_of_a_slab_atom_Å": 0.15, "wavenumbers_cm-1": "427i 346i 57 89 93 100 116 154 178 186 210 285 318 389 448 687 713 2787", "structure_Å": "Mo1 0.00 0.00 1.74; Cl2 1.35 1.91 2.31; Cl3 -4.42 1.43 2.34; O4 1.35 -1.23 1.81; O5 -1.51 -1.02 1.83; H6 -3.48 0.66 1.93; Mo(s) 1.43 1.70 -0.22; Mo(s) -1.56 -1.24 -0.21; Mo(s) -1.43 1.65 -0.26; Mo(s) 1.40 -1.24 -0.18; Mo(s) -4.57 1.72 -0.33"}}, "run_times": ["a search for a fragment's poses with the learned potential PET-MAD (113 atoms): 1,680 s on 16 vCPUs (Intel Xeon).", "a search for a step's saddles with the learned potential PET-MAD (114 atoms): 4,034 s on 16 vCPUs (Intel Xeon).", "rev-vdW-DF2 search for a saddle and its ends in our DFT code, with the learned potential PET-MAD choosing the steps (114 atoms): 1,507 s on 16 vCPUs (AMD EPYC).", "rev-vdW-DF2 relaxation of a slab in our DFT code (108 atoms): 56 s on 16 vCPUs (AMD EPYC).", "rev-vdW-DF2 single point on a slab in our DFT code, with a search for lower electronic states, 3 runs (108 to 114 atoms): 35 to 558 s each on 16 vCPUs (AMD EPYC, Intel Xeon).", "r²SCAN+rVV10 single point on a slab in our DFT code, with a search for lower electronic states, 2 runs (108 to 114 atoms): 330 to 332 s each on 16 vCPUs (Intel Xeon).", "optB88-vdW single point on a slab in our DFT code, with a search for lower electronic states, 2 runs (108 to 114 atoms): 141 to 247 s each on 16 vCPUs (Intel Xeon).", "RPBE single point on a slab in our DFT code, with a search for lower electronic states, 2 runs (108 to 114 atoms): 61 to 180 s each on 16 vCPUs (AMD EPYC, Intel Xeon).", "searches for saddles and their ends with a learned potential, and not DFT (114 atoms): 25 s on one shared H100.", "rev-vdW-DF2 force constants of an adsorbate by finite differences in our DFT code (114 atoms): 1,988 s on 16 vCPUs (Intel Xeon)."]}